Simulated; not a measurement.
{"formula": "CuInHfTe2Se", "space_group": "Cmcm", "property": "band gap under pressure", "method": {"name": "r²SCAN+rVV10, from cells of slightly less and more volume with the shape and atoms relaxed, at 0 K", "program": "dft", "known_error": "In our tests of r²SCAN on nine mostly stiff crystals without moments, the gap's dE/d ln V was on average 1.0 eV from the measured one and its dE/dP 7 meV per GPa, though a soft crystal's error per GPa can be many times that."}, "notes": ["The remaining notes are on the crystal's structure and ground state.", "The ground state's two gaps alone don't show whether spin–orbit coupling has inverted the bands.", "r²SCAN+rVV10 puts Cu's and Ag's filled d levels too high, so such a compound's gap is typically 0.6 to 1.1 eV too narrow, and can close."], "caution": "Some of these results are doubtful; see the notes after them.", "structure": {"cell": {"a": 3.976, "b": 14.861, "c": 10.218}, "sites": [["Cu", "4c", 0, 0.4693, 0.25], ["In", "4c", 0, 0.7329, 0.25], ["Hf", "4a", 0, 0, 0], ["Te", "8f", 0, 0.363, 0.0514], ["Se", "4c", 0, 0.0638, 0.25]], "relaxed_in": "r²SCAN+rVV10", "starting_structure": "a calculated one from the Open Quantum Materials Database"}, "values": {"gap_slope_with_pressure_meV_per_GPa": -142, "gap_slope_with_log_volume_eV": 5.7, "least_direct_gap_slope_with_log_volume_eV": 5.7, "hydrostatic_bulk_modulus_GPa": 40.0}, "ground_state": {"method": "r²SCAN+rVV10", "program": "dft", "energy_above_hull_meV_per_atom": 87, "band_gap_eV": 0.18, "band_gap_with_spin_orbit_eV": 0.12, "magnetic_order": "none"}, "notes_on_the_results": {"notes": ["With 1% less and more volume (steps of 0.01 in ln V), and the shape and atoms relaxed, the pressure changes by +0.41 and −0.39 GPa, which is a bulk modulus of 40.0 GPa. Each 1% of volume changes a by 0.27%, b by 0.49% and c by 0.24%.", "The r²SCAN+rVV10 gap changes by −57 meV when squeezed and by +57 meV when stretched, so dE/d ln V is 5.70 eV and dE/dP is −142.3 meV per GPa.", "The gap stays direct, so the least direct gap has nearly the same slope.", "Spin–orbit coupling may invert the bands, and these values, which leave it out, could then be far off."]}, "run_times": {"this_property": ["r²SCAN+rVV10 relaxation in a fixed cell, 6 runs (12 atoms, 144 k-points): from 17 s (3 steps) to 40 s (5 steps) on 16 vCPUs (Intel Xeon), summing to 2.6 min.", "r²SCAN+rVV10 single point with band energies, 3 runs (12 atoms, 96 k-points, bands at 99 k-points): 8 to 19 s each on 16 vCPUs, summing to 40 s.", "Together these used 52 vCPU-minutes."]}}